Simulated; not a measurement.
{"formula": "LaInO3", "space_group": "Pnma", "property": "surface energy and band edges", "of": {"face": "(0 0 1)", "termination": "O, with 2 O at 1.09 Å and La at 2.13 Å beneath it as cut"}, "method": {"name": "r²SCAN on a slab, with HSE06 for the band edges that are marked so", "program": "dft", "known_error": "In our tests on ten faces, ionisation energies were on average 0.4 eV off in HSE06 and 0.8 in r²SCAN, and up to 1.1 and 1.7 too low (MgO), and seven faces' affinities 0.3 and 0.4 eV off on average, and up to 0.9 and 1.2; the surface energy is untested."}, "notes": ["The band edges are the crystal's own, and leave out the face's states in the gap.", "The cut isn't flat, but goes round some atoms.", "The cut breaks 16.3 In–O (2.16 to 2.18 Å) and 12.2 La–O (2.50 to 2.72 Å) bonds per nm², for the two new faces together.", "The slab is bare and stoichiometric. A learned potential (PET-OMat) chose its cut and starting positions, from which r²SCAN relaxed it, with its middle held. A reconstruction may have been missed.", "The remaining notes are on the crystal's structure and ground state.", "The gap in r²SCAN is typically 20 to 30% too narrow, by our tests."], "caution": "Some of these results are doubtful; see the notes after them.", "structure": {"cell": {"a": 5.949, "b": 8.252, "c": 5.734}, "sites": [["La", "4c", 0.0533, 0.25, 0.4845], ["In", "4a", 0, 0, 0], ["O", "4c", 0.4552, 0.25, 0.6129], ["O", "8d", 0.1984, 0.5598, 0.6961]], "relaxed_in": "r²SCAN", "starting_structure": "a measured one from the Crystallography Open Database", "slab": {"atoms": 60, "thickness_A": 17.2, "surface_cell": {"a": 5.95, "b": 8.25, "gamma": 90.0}}}, "values": {"surface_energy_J_per_m2": 1.24, "ionisation_energy_eV": 5.58, "electron_affinity_eV": 2.08, "ionisation_energy_hse06_eV": 6.11, "electron_affinity_hse06_eV": 1.8, "gap_at_face_eV": 2.55, "empty_surface_states_below_conduction_bottom_eV": 0.95, "tensile_surface_stress_averaged_over_directions_N_per_m": 3.3, "outer_atoms_move_out_from_slab_middle_A": {"O": -1.52}}, "ground_state": {"method": "r²SCAN", "program": "dft", "energy_above_hull_meV_per_atom": 0, "magnetic_order": "none"}, "notes_on_the_results": {"notes": ["Relaxing forms new In–O bonds of 2.18 Å in place of severed ones.", "It moves O atoms by up to 2.8 Å, so the values are of a face that has rearranged, and may no longer end as it was cut.", "Another cut of this face gives 1.27 J/m².", "The remaining notes are on the crystal's structure and ground state.", "Only estimates put some other structures of this formula higher, so one may still be lower. They rest partly on a stored DFT result in the DFT code's r²SCAN, and partly on structures that a learned potential relaxed, and DFT didn't."]}, "run_times": {"this_property": ["The learned potential PET-OMat, screening and relaxations of candidate slabs, 5 runs (at most 128 atoms): from 65 s (1 face) to 11 min (13 faces) on 16 vCPUs, summing to 16 min.", "r²SCAN relaxation in a fixed cell, 8 runs (6 k-points, cell with vacuum): from 65 s (40 atoms, 5 steps) to 19 min (100 atoms, 7 steps) on 16 vCPUs, summing to 44 min.", "r²SCAN single point, 11 runs: from 7 s (20 atoms, 60 k-points) to 65 s (40 atoms, 12 k-points, cell with vacuum) on 4 vCPUs (AMD EPYC), summing to 6.0 min.", "r²SCAN single point, 11 runs: from 37 s (20 atoms, 800 k-points) to 6.5 min (60 atoms, 100 k-points, cell with vacuum) on 16 vCPUs, summing to 25 min.", "r²SCAN single point (120 atoms, 50 k-points, cell with vacuum): 24 min on 32 vCPUs (Intel Xeon).", "r²SCAN single point with band energies, 4 runs (cell with vacuum): from 2.1 min (60 atoms, 12 k-points, bands at 22 k-points) to 20 min (100 atoms, 8 k-points, bands at 18 k-points) on 16 vCPUs, summing to 30 min.", "r²SCAN single point with band energies (20 atoms, 24 k-points, bands at 1 k-point): 6 s on 4 vCPUs (AMD EPYC).", "HSE06 single point with band energies (20 atoms, 24 k-points, bands at 2 k-points): 1.9 min on 16 vCPUs (AMD EPYC).", "HSE06 single point, 4 runs (6 k-points, cell with vacuum): from 11 min (40 atoms) to 2.9 h (60 atoms) on 16 vCPUs, summing to 3.4 h.", "Together these used 99 vCPU-hours.", "These runs were for 6 cuts of its faces together."]}}